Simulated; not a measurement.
{"formula": "Ti4Cr2Ge5", "space_group": "Ibam", "property": "orbital make-up of the electronic states", "method": {"name": "r²SCAN, with Löwdin's projections of the states", "program": "our DFT code", "known_error": "In our tests on 61 crystals, our DFT code and VASP agreed within 0.05 eV on a centre and 1 point on a share nine times in ten, but another choice of orbitals often changes a share by 10 to 60% of itself, and typically moves a centre by 0.1 eV, or by 0.3 for an early metal's d and 0.7 for a metal's p."}, "notes": ["Our DFT code projects the states on free atoms' orbitals, made orthogonal by Löwdin's method, and our own script averages over energy, so counts and shares are approximate.", "A shell's centre is the mean energy of the middle 80% of its filled states, over all its element's atoms, and its marks are the means around their 10% and 90% points. Its count includes its share of the bonds, so a formally empty shell has one too.", "Energies are from the Fermi level, and states are counted down to −17 eV. A shell may have gaps between its marks, so its centre is a mean and needn't be a level. Weight in a distant band can pull a mark far out, and the centre too.", "Densities of states are of both spins, and are converged to about 5%, except beside narrow peaks and in dips. Those at the Fermi level are averaged over about 0.1 eV, so beside a steep edge they take in its tail.", "The rest of the states lies in shells that aren't named, such as most elements' outer s, or in no orbital, as between the atoms. Most metals' empty p shells aren't projected on, so their neighbours' counts and shares take in part of that weight.", "The remaining notes are on the crystal's structure and ground state.", "r²SCAN can give a metal moments that are too large, or that the real one lacks, and can choose the wrong order."], "values": {"filled_shells": {"Ti 3d": {"electrons_per_atom": 3.0, "centre_eV": -1.89, "lower_mark_eV": -5.5, "upper_mark_eV": -0.3}, "Cr 3d": {"electrons_per_atom": 5.1, "centre_eV": -2.38, "lower_mark_eV": -4.9, "upper_mark_eV": -0.6}, "Ge 4s": {"electrons_per_atom": 1.4, "centre_eV": -9.29, "lower_mark_eV": -11.4, "upper_mark_eV": -5.1}, "Ge 4p": {"electrons_per_atom": 3.0, "centre_eV": -3.55, "lower_mark_eV": -7.0, "upper_mark_eV": -1.5}}, "states_at_the_fermi_level_per_eV_per_atom": 0.59, "mean_states_per_eV_per_atom_in_ranges_from_the_fermi_level": {"−1.5 to 0 eV": 0.57, "−0.3 to 0 eV": 0.56, "0 to 0.3 eV": 0.65, "0 to 1.5 eV": 0.83}, "shares_at_the_fermi_level_percent": {"Ti 3d": 58, "Cr 3d": 26, "Ge 4p": 10, "Ge 4s": 2, "the rest": 4}, "states_at_the_fermi_level_per_eV_per_atom_of_its_element": {"Ti 3d": 0.94, "Cr 3d": 0.86, "Ge 4s": 0.023, "Ge 4p": 0.13}}, "structure": {"cell": {"a": 7.903, "b": 16.605, "c": 5.074}, "sites": [["Ti", "8j", 0.108, 0.1421, 0], ["Ti", "8j", 0.2406, 0.4368, 0], ["Cr", "8g", 0, 0.3076, 0.25], ["Ge", "4a", 0, 0, 0.25], ["Ge", "8j", 0.0956, 0.5706, 0], ["Ge", "8j", 0.2003, 0.7869, 0]], "relaxed_in": "r²SCAN", "starting_structure": "a calculated one from the Materials Project"}, "ground_state": {"method": "r²SCAN", "program": "our DFT code", "energy_above_hull_meV_per_atom": 0, "magnetic_order": "antiferromagnetic"}, "notes_on_the_results": {"notes": ["Within 1.5 eV of the Fermi level the density of states, per eV and atom and averaged over about 0.1 eV, is highest (1.10) at +0.85 eV. Within 1.5 eV of the Fermi level it is lowest (0.37) at −1.20 eV."]}, "run_times": {"this_property": ["Our DFT code, r²SCAN single point with density of states (44 atoms, 105 k-points, 468-point k-mesh for the density of states, spin-polarised): 10 min on 16 vCPUs (Intel Xeon)."]}}